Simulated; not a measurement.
{"formula": "BaC8", "space_group": "P6/mmm", "property": "orbital make-up of the electronic states", "method": {"name": "r²SCAN, with Löwdin's projections of the states", "program": "our DFT code", "known_error": "In our tests on 61 crystals, our DFT code and VASP agreed within 0.05 eV on a centre and 1 point on a share nine times in ten, but another choice of orbitals often changes a share by 10 to 60% of itself, and typically moves a centre by 0.1 eV, or by 0.3 for an early metal's d and 0.7 for a metal's p."}, "notes": ["Our DFT code projects the states on free atoms' orbitals, made orthogonal by Löwdin's method, and our own script averages over energy, so counts and shares are approximate.", "A shell's centre is the mean energy of the middle 80% of its filled states, over all its element's atoms, and its marks are the means around their 10% and 90% points. Its count includes its share of the bonds, so a formally empty shell has one too.", "Energies are from the Fermi level, and states are counted down to −17 eV. A shell may have gaps between its marks, so its centre is a mean and needn't be a level. Weight in a distant band can pull a mark far out, and the centre too.", "Densities of states are of both spins, and are converged to about 5%, except beside narrow peaks and in dips. Those at the Fermi level are averaged over about 0.1 eV, so beside a steep edge they take in its tail.", "The rest of the states lies in shells that aren't named, such as most elements' outer s, or in no orbital, as between the atoms. Most metals' empty p shells aren't projected on, so their neighbours' counts and shares take in part of that weight.", "The empty d shell of Ba is projected on for the shares, and not for the counts.", "The d shell of Ba is wide enough to take in part of the neighbours' states, so its weight at the Fermi level can be too high.", "These states are calculated without spin–orbit coupling, which would split Ba 5p."], "caution": "The crystal's structure or ground state is in some doubt; see the notes after the results.", "structure": {"cell": {"a": 4.97, "c": 5.267}, "sites": [["Ba", "1a", 0, 0, 0], ["C", "2d", "1/3", "2/3", 0.5], ["C", "6m", 0.1669, 0.3338, 0.5]], "relaxed_in": "r²SCAN", "starting_structure": "a calculated one, made by putting other elements into a structure from the Materials Project or the Crystallography Open Database and relaxing it with the learned potential PET-OMat"}, "values": {"filled_shells": {"Ba 5p": {"electrons_per_atom": 5.9, "centre_eV": -14.82, "lower_mark_eV": -15.1, "upper_mark_eV": -13.6}, "C 2p": {"electrons_per_atom": 3.0, "centre_eV": -7.84, "lower_mark_eV": -13.6, "upper_mark_eV": -3.2}}, "states_at_the_fermi_level_per_eV_per_atom": 0.21, "mean_states_per_eV_per_atom_in_ranges_from_the_fermi_level": {"−1.5 to 0 eV": 0.15, "−0.3 to 0 eV": 0.2, "0 to 0.3 eV": 0.21, "0 to 1.5 eV": 0.25}, "shares_at_the_fermi_level_percent": {"C 2p": 64, "Ba 5d": 23, "the rest": 14}, "states_at_the_fermi_level_per_eV_per_atom_of_its_element": {"Ba 5d": 0.43, "C 2p": 0.15}}, "ground_state": {"method": "r²SCAN", "program": "our DFT code", "energy_above_hull_meV_per_atom": 8, "magnetic_order": "none"}, "notes_on_the_results": {"notes": ["Within 1.5 eV of the Fermi level the density of states, per eV and atom and averaged over about 0.1 eV, is highest (0.37) at +1.40 eV. Within 1.5 eV of the Fermi level it is lowest (0.017) at the lower end of that range.", "The remaining notes are on the crystal's structure and ground state.", "The crystal lies 8 meV per atom above another structure of this formula, one from OQMD in space group Fddd."]}, "run_times": {"this_property": ["Our DFT code, r²SCAN single point with density of states, 2 runs (9 atoms, 448 k-points, 2,925-point k-mesh for the density of states): 17 to 19 s each on 4 vCPUs (AMD EPYC).", "Of these, the runs added for the analysis of the shells (methods run: r²SCAN) used 76 vCPU-seconds.", "Of these, the runs added for the analysis of the Fermi level (methods run: r²SCAN) used 68 vCPU-seconds.", "A calculation may also rest on runs that weren't added for it."]}}